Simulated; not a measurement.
{"formula": "Mo2Te3Se", "space_group": "P3m1", "property": "relaxed structure and formation energy", "method": {"name": "r²SCAN+rVV10", "program": "dft", "known_error": "On layered crystals in our tests, it missed measured formation enthalpies by 0.08 eV per atom and volumes by 1.9% on average. Its competing phases and elements may have used any of our builds. Put on one zero, their energies agreed within 0.13 meV per atom in nine of ten, but about one magnetic run in fifty ended in another state."}, "notes": ["A learned potential took the relaxation's first steps, and DFT finished it. No distortion of lower symmetry was looked for, except any that an order of spins or orbitals brings, so the crystal may be unstable against one.", "The values with spin–orbit coupling rest on a further run, with no atom moved. All the others leave it out.", "The hull is built from a list of measured and predicted phases of these elements, in the same method. Most of those were relaxed by a learned potential and then loosely by DFT, which in a few left the potential's cell as it was.", "In our tests the cohesive energies of 22 transition metals missed by 0.4 eV per atom on average, and a compound carries its elements' errors in proportion.", "A label such as Mo1 counts that element's sites, in the structure's order.", "The formation energy is relative to bcc Mo, trigonal Te and trigonal Se.", "Without spin–orbit coupling, a narrow gap in r²SCAN+rVV10 of a compound of Sb, Te, Hg or Tl can be too wide as well as too narrow."], "caution": "Some of these results are doubtful; see the notes after them.", "values": {"formation_energy_eV_per_atom": -0.397, "energy_above_hull_meV_per_atom": 21, "cohesive_energy_eV_per_atom": 4.1, "band_gap_eV": 0.67, "gap_is_direct": false, "least_direct_gap_eV": 0.85, "density_g_per_cm3": 7.44, "volume_Å3_per_atom": 24.32, "magnetic_order": "none", "formation_energy_with_spin_orbit_eV_per_atom": -0.39, "band_gap_with_spin_orbit_eV": 0.65, "least_direct_gap_with_spin_orbit_eV": 0.73, "dimensions_of_bonding": 2, "is_polar": true, "nearest_neighbours_Å": {"Mo–Se": 2.56, "Mo–Te": 2.71}, "neighbours": {"Mo1": "3 Se at 2.56 Å and 3 Te at 2.72 Å [MoSe₃Te₃ trigonal prism]", "Mo2": "6 Te at 2.71 Å [MoTe₆ trigonal prism]", "Te1": "3 Mo at 2.71 Å", "Te2": "3 Mo at 2.71 Å", "Te3": "3 Mo at 2.72 Å", "Se": "3 Mo at 2.56 Å"}, "shortest_distances_of_other_pairs_Å": {"Mo–Mo": 3.48}, "lowest_mixture_of_other_formulas": [{"formula": "MoTe2", "space_group": "P6_3/mmc", "share_of_atoms": 0.75, "formation_energy_eV_per_atom": -0.306, "structure_is_from": "the Materials Project"}, {"formula": "MoSe2", "space_group": "R3m", "share_of_atoms": 0.25, "formation_energy_eV_per_atom": -0.754, "structure_is_from": "the Materials Project"}], "energy_above_that_mixture_meV_per_atom": 21}, "structure": {"cell": {"a": 3.481, "c": 13.903}, "sites": [["Mo", "1a", 0, 0, 0], ["Mo", "1b", "1/3", "2/3", 0.4844], ["Te", "1a", 0, 0, 0.3535], ["Te", "1a", 0, 0, 0.6149], ["Te", "1b", "1/3", "2/3", 0.8683], ["Se", "1b", "1/3", "2/3", 0.114]], "relaxed_in": "r²SCAN+rVV10", "before_relaxation": {"source": "a calculated one from the Materials Project", "space_group": "P3m1", "cell": {"a": 3.5, "c": 15.095}, "sites": [["Mo", "1a", 0, 0, 0], ["Mo", "1b", "1/3", "2/3", 0.4921], ["Te", "1a", 0, 0, 0.3706], ["Te", "1a", 0, 0, 0.6135], ["Te", "1b", "1/3", "2/3", 0.8772], ["Se", "1b", "1/3", "2/3", 0.1064]]}}, "notes_on_the_results": {"notes": ["With a gap as narrow as this crystal's, r²SCAN+rVV10 can put the wrong valley lowest, as it does in Ge.", "Through its 3 Te and 3 Se, Mo1 shares edges with 6 Mo. Through its 6 Te, Mo2 shares edges with 6 Mo.", "The strongest bonds, judged by their lengths, form layers, and the shortest contact between those is Te–Se at 3.89 Å.", "Learned potentials relaxed some other structures of this formula and put them higher, and DFT didn't calculate them, so one may still be lower.", "No moments survive from a start with parallel spins.", "The band gap is indirect, from Γ to K. The least direct gap lies at K."]}, "run_times": {"relaxation_and_ground_state": ["r²SCAN+rVV10 single point, 3 runs (6 atoms): from 7 s (98 k-points, spin-polarised) to 23 s (288 k-points) on 4 vCPUs, summing to 37 s.", "r²SCAN+rVV10 relaxation, 2 runs (6 atoms): 15 s (324 k-points, 2 steps) and 31 s (144 k-points, 7 steps) on 4 vCPUs (Intel Xeon).", "r²SCAN+rVV10 single point with band energies, 2 runs (6 atoms, 225 k-points): 16 s (bands at 8 k-points) and 19 s (bands at 112 k-points) on 4 vCPUs (Intel Xeon).", "r²SCAN+rVV10+SOC single point with band energies (6 atoms, 98 k-points, bands at 8 k-points): 15 s on 4 vCPUs (AMD EPYC 9R45).", "Together these used 8.9 vCPU-minutes."]}}